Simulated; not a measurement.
{"formula": "RbCuCl2", "space_group": "R-3m", "property": "spin–orbit splittings at the band edges", "method": {"name": "r²SCAN with spin–orbit coupling", "program": "dft", "known_error": "In our tests on 11 semiconductors with no atom heavier than tellurium, r²SCAN's split-off energies were typically 5% under the measured ones (in Carrier and Wei, arXiv:cond-mat/0403409), while its gaps are usually too narrow, and its spin splittings have had only one test against measurement (Sakano et al., arXiv:1205.3005)."}, "notes": ["The bands, and so the gap, were made self-consistent with spin–orbit coupling, with no atom moved.", "The crystal has an inversion, which with time reversal keeps every level twofold, so no band's spins are split.", "Coordinates of k are in the reciprocal axes of the conventional cell.", "The remaining notes are on the crystal's structure and ground state.", "r²SCAN binds monovalent Cu in halides too weakly against divalent Cu and the metal, by 0.3 to 0.5 eV for each Cu atom in our tests against measurement. So it makes the real CuCl, CuBr and CuI unstable, and halides with less Cu too stable.", "r²SCAN+rVV10 puts Cu's and Ag's filled d levels too high, so such a compound's gap is typically 1 to 2 eV too narrow, and can close."], "structure": {"cell": {"a": 4.999, "c": 21.493}, "sites": [["Rb", "3a", 0, 0, 0], ["Cu", "3b", 0, 0, 0.5], ["Cl", "6c", 0, 0, 0.4029]], "relaxed_in": "r²SCAN+rVV10", "starting_structure": "a calculated one from the Alexandria database"}, "values": {"r²SCAN_gap_without_the_coupling_eV": 3.44, "r²SCAN_gap_with_the_coupling_eV": 3.36, "valence_top_at": "zone-boundary point k = (0, 0, 1.5)", "conduction_bottom_at": "Γ", "valence_spin_splitting_meV": 0, "valence_spin_splitting_coefficient_α_eV_Å": 0, "conduction_spin_splitting_meV": 0, "conduction_spin_splitting_coefficient_α_eV_Å": 0}, "ground_state": {"method": "r²SCAN+rVV10", "program": "dft", "energy_above_hull_meV_per_atom": 127, "magnetic_order": "none"}, "notes_on_the_results": {"notes": ["Without the coupling, neither edge is a threefold level that lies clear of the other bands, so no split-off energy is given."]}, "run_times": {"this_property": ["r²SCAN single point, 2 runs (4 atoms): 7 s (108 k-points) and 8 s (256 k-points) on 4 vCPUs (AMD EPYC).", "r²SCAN single point with band energies, 2 runs (4 atoms, 108 k-points): 7 s (bands at 6 k-points) and 9 s (bands at 56 k-points) on 4 vCPUs (AMD EPYC).", "r²SCAN+SOC single point with band energies (4 atoms, 108 k-points, with a search for the band edges over many further k-points): 6 s on 16 vCPUs (AMD EPYC).", "Together these used 3.7 vCPU-minutes."]}}